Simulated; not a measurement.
{"formula": "CsLaP4O12", "space_group": "P2_1", "property": "an insulator's gap by GW with its levels iterated, and r²SCAN's screening held", "method": {"name": "evGW₀, starting from the crystal as relaxed in r²SCAN", "program": "VASP 6.6.1; our DFT code", "as_run": ["evGW₀, by VASP on top of our DFT code's G₀W₀, on the structure that r²SCAN relaxed in our DFT code, without spin–orbit coupling or phonons. The levels in G are iterated, while the orbitals and the screening stay r²SCAN's."], "by_quantity": ["band gap, least direct gap: evGW₀"], "in_general": "The quasiparticle levels are put back into the Green's function until they reproduce themselves, while the orbitals and the screening stay r²SCAN's. That suits s and p semiconductors, and fails where r²SCAN's bands are poor. Spin–orbit coupling and phonons are left out. On nine simple solids it missed measured gaps, with phonons' effect removed, by 0.1 eV on average and 0.4 at worst. Our DFT code calculates the first step and VASP the further cycles. Our own scripts extrapolate the first step in plane waves and k-points, add the cycles' change, and interpolate onto denser bands.", "caveats": ["r²SCAN puts the empty f levels of La among the d levels and mixes the two, which GW on fixed orbitals can't undo. Where those states form the conduction bottom, the gap can come out too wide. In our tests on eleven such crystals, a start from HSE06 gave from 0.7 eV less to 0.5 more than one from r²SCAN, and 0.2 less in the median, where in other wide gaps it gives 0.2 to 0.5 more."]}, "notes": ["evGW₀, by VASP on top of our DFT code's G₀W₀, on the structure that r²SCAN relaxed in our DFT code, without spin–orbit coupling or phonons. The levels in G are iterated, while the orbitals and the screening stay r²SCAN's.", "r²SCAN puts the empty f levels of La among the d levels and mixes the two, which GW on fixed orbitals can't undo. Where those states form the conduction bottom, the gap can come out too wide. In our tests on eleven such crystals, a start from HSE06 gave from 0.7 eV less to 0.5 more than one from r²SCAN, and 0.2 less in the median, where in other wide gaps it gives 0.2 to 0.5 more."], "structure": {"cell": {"a": 7.262, "b": 9.34, "c": 8.883, "beta": 99.41}, "sites": [["Cs", "2a", 0.173, 0.0025, 0.1777], ["La", "2a", 0.2968, 0.837, 0.6973], ["P", "2a", 0.1479, 0.4621, 0.5441], ["P", "2a", 0.1956, 0.41, 0.2278], ["P", "2a", 0.4158, 0.6111, 0.072], ["P", "2a", 0.4392, 0.2299, 0.6267], ["O", "2a", 0.0038, 0.8674, 0.8161], ["O", "2a", 0.0355, 0.8883, 0.4897], ["O", "2a", 0.1591, 0.5979, 0.6316], ["O", "2a", 0.2281, 0.4917, 0.3893], ["O", "2a", 0.2291, 0.5382, 0.1157], ["O", "2a", 0.2926, 0.3546, 0.6406], ["O", "2a", 0.3445, 0.2999, 0.2312], ["O", "2a", 0.3458, 0.0893, 0.5931], ["O", "2a", 0.3557, 0.6826, 0.924], ["O", "2a", 0.424, 0.783, 0.4676], ["O", "2a", 0.427, 0.0068, 0.9102], ["O", "2a", 0.4559, 0.7346, 0.1984]], "relaxed_in": "r²SCAN", "starting_structure": "a measured one from the Crystallography Open Database"}, "values": {"band_gap_by_evGW₀_in_eV": 9.63, "least_direct_gap_by_evGW₀_in_eV": 9.63}, "notes_on_the_results": {"notes": ["Band gap by evGW₀: 9.63 eV, direct, at a point near k = (0.25, 0, 0). Other k-points, in another valley or along a flat band, lie so near an edge in energy that whether the gap is direct is too close to tell. Taken at face value, the valence band is about as high at the zone-boundary point k = (0.5, 0, −0.5) as at a point near k = (0.25, 0, 0), and the conduction band is 0.11 eV higher at a point near k = (0, 0.25, 0.25) than at a point near k = (0.25, 0, 0). Here k is in the reciprocal axes of the conventional cell.", "Between the two edge states r²SCAN gives a gap of 6.43 eV, one step of GW from it gives 9.17 and evGW₀ gives 9.62.", "One step keeps only the share Z of the correction, 0.81 at the top and 0.88 at the bottom, and iterating the levels restores part of the rest.", "Convergence: the first step is our DFT code's, extrapolated in its k-mesh and basis, with a remainder that is fitted to higher cutoffs in small cells. What the cycles add to it is VASP's, on 2 k-points with the screening cut off at 100 eV. The numerical error is about ±0.20 eV, its largest part from the first step's extrapolations."], "on_the_method": {"caveats": ["The numerical error is about ±0.20 eV, its largest part from the first step's extrapolations."], "uncertainty_of_the_calculation": {"band gap": "0.2 eV"}}}, "run_times": {"this_calculation": ["Our DFT code, G₀W₀@r²SCAN quasiparticle energies with their ground state, 2 runs (36 atoms): 32 s (4 k-points, 1,462 bands, 100 eV screening cutoff) and 1.7 min (2 k-points, 2,973 bands, 165 eV screening cutoff) on 16 vCPUs (AMD EPYC).", "Our DFT code, G₀W₀@r²SCAN quasiparticle energies with their ground state, 3 runs (36 atoms): from 2.5 min (12 k-points, 1,462 bands, 100 eV screening cutoff) to 9.3 min (32 k-points, 1,462 bands, 100 eV screening cutoff) on 60 vCPUs (AMD EPYC), summing to 17 min.", "Our DFT code, G₀W₀@r²SCAN quasiparticle energies with their ground state, 2 runs (36 atoms, 2 k-points): 52 s (1,462 bands, 100 eV screening cutoff) and 2.7 min (1,564 bands, 105 eV screening cutoff) on 4 vCPUs (AMD EPYC).", "Our DFT code, r²SCAN single point with band energies, 2 runs (36 atoms, 16 k-points): 10 s (bands at 8 k-points) and 21 s (bands at 4 k-points) on 16 vCPUs."]}}